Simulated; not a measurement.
{"formula": "Y6Co2Ru", "space_group": "Immm", "property": "Bader charges", "method": {"name": "r²SCAN, with Bader's analysis of the density", "program": "our DFT code", "known_error": "In our tests on over 100 crystals, our DFT code's and VASP's mean charges of an element differed by 0.01 e in the median, and by about 0.3 e at most, in perchlorates, where our DFT code's match a calculation with all the electrons."}, "notes": ["Sites are numbered by element in the order of the structure's list, and are given only where an element's atoms differ by 0.05 e or more.", "A Bader charge is not an oxidation state: in a salt it's usually smaller, and in an alloy it also counts how the atoms share the space.", "Our own script averages the atoms' charges, and gives any maximum of the density on a bond between two like atoms of a non-metal or metalloid to those atoms.", "Electrons between the atoms, as in an electride, count as an atom's unless the density has a maximum there.", "The remaining notes are on the crystal's structure and ground state.", "r²SCAN puts the magnetic metals Cr, Fe and Co too low in energy beside many of their compounds, so one that has been made can seem unstable, most of all where that element is among its competing phases.", "r²SCAN can give a metal moments that are too large, or that the real one lacks, and can choose the wrong order."], "structure": {"cell": {"a": 9.473, "b": 9.44, "c": 9.54}, "sites": [["Y", "8l", 0, 0.3148, 0.2698], ["Y", "8m", 0.1838, 0, 0.1693], ["Y", "8n", 0.252, 0.3272, 0], ["Co", "4g", 0, 0.164, 0], ["Co", "4i", 0, 0, 0.3891], ["Ru", "2b", 0, 0.5, 0.5], ["Ru", "2d", 0.5, 0, 0.5]], "relaxed_in": "r²SCAN", "starting_structure": "a calculated one from the Alexandria database"}, "values": {"mean_charges_e": {"Y": 1.1, "Co": -1.88, "Ru": -2.82}, "charges_of_unlike_sites_e": {"Y1": 0.97, "Y2": 1.18, "Y3": 1.14, "Ru1": -2.9, "Ru2": -2.74}, "mean_basin_volumes_Å3": {"Y": 20.5, "Co": 25.9, "Ru": 38.6}}, "ground_state": {"method": "r²SCAN", "program": "our DFT code", "energy_above_hull_meV_per_atom": 75, "magnetic_order": "ferrimagnetic"}, "run_times": {"this_property": ["Our DFT code, r²SCAN single point with Bader charges (18 atoms, 6×6×6 k-mesh, spin-polarised): 2.0 min on 16 vCPUs (Intel Xeon)."]}}